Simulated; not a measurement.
{"step": "CCH2CH2CH(O)CHC* → CCHCH2CH(O)CHC* + H*", "face": "W(110)", "about": "Part of a network of reactions for the thermal atomic layer deposition of W on itself. The slab was cut from the crystal at rev-vdW-DF2's lattice (a = 3.172 Å), and is 6.7 Å thick, with its lowest 50% of atoms held. In rev-vdW-DF2's tests of this slab with Cl, CO and an adatom, a finer k-mesh than the energies' moved an energy of adsorption by up to 0.04 eV (2.1%), a wider cell (where the site was the same) by 0.010 eV (0.5%), and more held layers by 0.02 eV (0.8%), where the percentages are of those energies' mean size.", "method": "Plane-wave PAW DFT in our DFT code. rev-vdW-DF2 made the structures and vibrations, from starts that learned potentials proposed, and r²SCAN+rVV10, optB88-vdW and RPBE are single points on those structures. optB88-vdW is close kin to rev-vdW-DF2, so their agreement shows little, and RPBE has no dispersion, so it binds large fragments too weakly. A star marks what is adsorbed. Each fragment is alone in its cell on a clean face, where a film that grows is crowded and rough. Energies are electronic, with no zero-point energy unless they say so. The slab is W64, with its lowest 32 atoms held, in a cell of 1.14 nm² by 25 Å, with a dipole correction. Its k-mesh is 3×3 for structures and 3×3 for energies, which are extrapolated from a Gaussian smearing of 0.2 eV. Each energy had a search for lower electronic states. rev-vdW-DF2's also tested for a magnet, and the other methods have spin only where it found one. Wavenumbers are with the slab held still, so by the reduced mass the stretch of a bond to one of its atoms is too low, by up to about half where that atom is much the lighter. Reactants and products are each at their lowest found, and apart, from runs that aren't among those timed here. Atoms count as bonded within 1.22 times the sum of their covalent radii plus 0.1 Å, and hollows of different stacking aren't told apart.", "search": "The learned potential PET-MAD began 18 scans and 40 guesses with the bonds half made, and refined the lowest, which it also tried at 24 other places. Another learned potential climbed from 32 copies of the lowest tops. DFT tried 2 of the lowest paths, and a lower one may exist. Moves between sites and conformers are taken to be faster than the step. One calculator jumped between all these structures, which is the likely cause of any warning on its trajectory's energy.", "known_errors": ["Against 15 barriers of small molecules on Ru, Rh, Ir and NiAl, derived from measurements (three are those of functionals that match molecular beams, one of them RPBE), the mean absolute error was 0.41 eV (46% of the mean size) in rev-vdW-DF2, 0.50 (55%) in r²SCAN+rVV10, 0.35 (39%) in optB88-vdW and 0.16 (18%) in RPBE. On average rev-vdW-DF2 put the 7 from the gas 0.56 eV (77%) too low, the 5 splittings on the surface 0.29 eV (31%) too low and the 3 recombinations 0.28 eV (22%) too high. In rev-vdW-DF2, 29 differences between them of over 0.2 eV (0.87 on average) were 58% off, and 86% had the right sign. So rev-vdW-DF2 missed our pass mark (0.2 eV and 25%, with differences under 50% off and 85% right in sign). RPBE met it. Trends between faces are barely tested. No measured case had a halogen, a precursor or a large ligand, or was on Mo or a silicide.", "A random 162 steps were searched again on PET-MAD alone, about three times as hard and from another seed. In rev-vdW-DF2 its top was over 0.1 eV lower (about 14% of a typical barrier) in 24, and that much higher in 11. Only 10 of the lower ones were converged saddles that lead to the products, and those were at most 0.5 eV lower.", "As a test of the program alone, VASP made r²SCAN+rVV10 single points on the same structures for 1099 steps of smaller fragments without spin. Its barriers differed from our DFT code's by a mean 0.004 eV (0.6% of their mean size), and by at most 0.03."], "outcome": "The top is a saddle that was converged on DFT's forces, with a negative curvature along its mode. DFT relaxations from its two sides gave the structures before and after it. Those could stop at 0.05 eV/Å, so either may be a shelf and no true minimum.", "top_above_the_reactants_eV": {"rev-vdW-DF2": 0.38, "r²SCAN+rVV10": 0.39, "optB88-vdW": 0.43, "RPBE": 0.42, "range": "0.05 eV, 12% of their mean size (0.05 eV without RPBE)"}, "reaction_energy_eV": {"rev-vdW-DF2": -0.24, "r²SCAN+rVV10": -0.29, "optB88-vdW": -0.22, "RPBE": -0.24, "range": "0.07 eV, 28% of their mean size (0.07 eV without RPBE)", "signs": "agree"}, "rates": {"about": "By transition-state theory, at kT/h over the highest in free energy of the top and the two sides, with no tunnelling, diffusion or count of equivalent paths. Where two fragments meet, a constant is per site, and is to be multiplied by both coverages. The adsorbate's atoms vibrate harmonically on a rigid slab, with imaginary modes and those under 50 cm⁻¹ raised to that, which understates the entropy of what is loosely bound.", "°C": [200, 300, 400], "forward": {"rev-vdW-DF2_zero_point_change_to_the_top_eV": -0.13, "rev-vdW-DF2_prefactor_over_the_top_at_300_°C_per_s": "9.3e+12", "log10_rate_constant_per_s": {"rev-vdW-DF2": [10.2, 10.7, 11.1], "r²SCAN+rVV10": [10.1, 10.7, 11.1], "optB88-vdW": [9.7, 10.3, 10.8], "RPBE": [9.8, 10.4, 10.8], "range": [0.5, 0.4, 0.3], "range_without_RPBE": [0.5, 0.4, 0.3]}}, "backward": {"rev-vdW-DF2_zero_point_change_to_the_top_eV": 0.0, "rev-vdW-DF2_prefactor_over_the_top_at_300_°C_per_s": "6.3e+12", "log10_rate_constant_per_s": {"rev-vdW-DF2": [6.2, 7.4, 8.2], "r²SCAN+rVV10": [5.5, 6.8, 7.7], "optB88-vdW": [5.9, 7.1, 8.0], "RPBE": [5.7, 7.0, 7.9], "range": [0.7, 0.6, 0.5], "range_without_RPBE": [0.7, 0.6, 0.5]}}}, "in_rev-vdW-DF2": {"apart": {"CCH2CH2CH(O)CHC*": "C to 3 W (×2); C to 1 W (×2); O to 2 W; H to 1 W", "CCHCH2CH(O)CHC*": "C to 3 W (×2); C to 1 W (×2); O to 2 W", "H*": "H to 3 W"}, "along_the_path": {"before": {"eV_against_the_top_on_the_structures_mesh": -0.38, "parting_C10–H12_Å": 1.17, "bonded": "C to 3 W (×2); C to 1 W (×2); O to 2 W; H to 1 W"}, "top": {"eV_against_the_top_on_the_structures_mesh": 0.0, "parting_C10–H12_Å": 1.6, "bonded": "C to 3 W (×2); C to 1 W (×2); O to 2 W; H to 1 W"}, "after": {"eV_against_the_top_on_the_structures_mesh": -0.48, "parting_C10–H12_Å": 2.64, "bonded": "C to 3 W (×2); C to 1 W (×2); O to 2 W; H to 3 W"}}, "at_the_top": {"bonds_to_the_slab_Å": {"C1–W(s)": [2.06, 2.18, 2.23], "C2–W(s)": [2.34], "O6–W(s)": [2.09, 2.14], "C10–W(s)": [2.38], "H12–W(s)": [1.82], "C13–W(s)": [2.03, 2.16, 2.45]}, "own_bonds_Å": {"C1–C2": 1.43, "C2–C4": 1.51, "C4–O6": 1.45, "C4–C7": 1.53, "C7–C10": 1.54, "C10–C13": 1.45}, "bader_charge_e": -2.75, "bader_charges_e": {"C1": -0.9, "C2": -0.18, "C4": 0.45, "O6": -1.09, "C7": 0.05, "C10": -0.09, "C13": -0.95}, "work_function_eV": {"clean": 5.02, "with_it": 4.29}, "d_band_centre_of_the_bonded_atoms_when_clean_eV": 0.0, "largest_move_of_a_slab_atom_Å": 0.12, "wavenumbers_cm-1": "937i 142 158 247 262 323 343 349 379 399 465 488 530 549 639 675 752 783 808 858 910 929 1004 1057 1149 1196 1219 1227 1265 1300 1316 1334 1410 1704 2866 2932 2968 2979 2999", "structure_Å": "C1 0.00 0.00 1.32; C2 0.69 -0.84 2.25; H3 1.42 -0.41 2.94; C4 -0.03 -2.07 2.75; H5 -0.71 -1.77 3.57; O6 -0.92 -2.50 1.68; C7 0.82 -3.22 3.29; H8 0.14 -3.96 3.74; H9 1.42 -2.79 4.11; C10 1.77 -3.98 2.35; H11 2.67 -4.30 2.89; H12 2.20 -2.64 1.61; C13 1.26 -4.92 1.38; W(s) -1.39 -1.15 0.09; W(s) 1.50 -1.07 0.07; W(s) 0.49 1.53 0.04; W(s) -0.44 -3.74 0.07; W(s) 2.38 -3.62 0.08; W(s) 0.49 -6.28 0.07"}}, "run_times": ["a search for a fragment's poses with the learned potential PET-MAD (77 atoms): 404 s on 16 vCPUs (AMD EPYC).", "a search for a step's saddles with the learned potential PET-MAD (77 atoms): 297 s on 16 vCPUs (AMD EPYC).", "rev-vdW-DF2 search for a saddle and its ends in our DFT code, with the learned potential PET-MAD choosing the steps (77 atoms): 1,066 s on 16 vCPUs (AMD EPYC).", "rev-vdW-DF2 relaxation of a slab in our DFT code (64 atoms): 78 s on 16 vCPUs (Intel Xeon).", "rev-vdW-DF2 single point on a slab in our DFT code, with a search for lower electronic states, 3 runs (64 to 77 atoms): 122 to 322 s each on 16 vCPUs (AMD EPYC, Intel Xeon).", "r²SCAN+rVV10 single point on a slab in our DFT code, with a search for lower electronic states, 2 runs (64 to 77 atoms): 151 to 622 s each on 16 vCPUs (AMD EPYC, Intel Xeon).", "optB88-vdW single point on a slab in our DFT code, with a search for lower electronic states, 2 runs (64 to 77 atoms): 45 to 73 s each on 16 vCPUs (AMD EPYC).", "RPBE single point on a slab in our DFT code, with a search for lower electronic states, 2 runs (64 to 77 atoms): 29 to 62 s each on 16 vCPUs (AMD EPYC, Intel Xeon).", "searches for saddles and their ends with a learned potential, and not DFT (77 atoms): 13 s on one shared H100.", "rev-vdW-DF2 force constants of an adsorbate by finite differences in our DFT code, 3 runs (77 atoms): 794 to 2,032 s each on 16 vCPUs (AMD EPYC, Intel Xeon)."]}